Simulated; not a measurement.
{"title": "First ligand exchange, on amorphous SiO₂ with 4.1 OH per nm²: SiMe₃Cl binds at O–H and loses Me as CH₄", "sort": "first ligand exchange", "process": "Steps of this sort occur in an inhibitor's adsorption for area-selective deposition. These molecules and this surface are one of many combinations that were calculated for comparison, and need not be a working process.", "equation": "O–H* + SiMe₃Cl → O–SiMe₂Cl* + CH₄", "notation": "A star marks what is bound to the surface. Me is methyl.", "surface": "amorphous SiO₂ with 4.1 OH per nm²", "molecules": ["SiMe₃Cl, chlorotrimethylsilane", "CH₄, methane"], "series": [{"series": "on several surfaces: SiMe₃Cl binds at X–H and loses Me as CH₄", "what_changes": "the surface", "here": "amorphous SiO₂ with 4.1 OH per nm²"}, {"series": "on amorphous SiO₂ with 4.1 OH per nm²: SiClL₃ binds at O–H and loses L as HL", "what_changes": "the ligand L", "here": "Me"}, {"series": "on amorphous SiO₂ with 4.1 OH per nm²: a precursor of Si binds at O–H and loses Me as CH₄", "what_changes": "the rest of the precursor", "here": "SiMe₃Cl"}, {"series": "on amorphous SiO₂ with 4.1 OH per nm²: SiMe₃Cl binds at O–H and loses L as HL", "what_changes": "which ligand L reacts", "here": "Me"}], "method": {"slab": "The slab was cut from a glass that the learned potential PET-MAD-S 1.6 quenched from the melt, and that r²SCAN+rVV10 relaxed to zero stress. Its lower part is held, and the cut bonds there are capped with H or OH. That potential chose which silanols to condense, and annealed the top, and r²SCAN+rVV10 then chose among several forms. This is one patch of 1.5 nm² of one glass, whose sites differ from each other and from other patches'. It has strained small rings, and hollows about 5 Å deep. For this record DFT relaxed all but the 34 held atoms of the slab's 101 (Si₂₉H₁₂O₆₀), in a periodic cell of 12.05 by 12.04 Å at 91° (1.45 nm²) that is 27.5 Å high.", "dft": "Plane-wave PAW DFT in our DFT code, with a cutoff of 540 eV (around which the plane waves fade out), the Γ point alone, Gaussian smearing of 0.01 eV and a dipole correction. Each gas is one molecule in a box, at the same cutoff. Structures were converged on r²SCAN+rVV10's own forces, to 0.03 eV/Å unless a doubt says otherwise, by our optimiser, in which a learned potential only chooses the next point. Each energy is then a single point with a search for lower electronic states, magnetic ones included. The values in HSE06-D3(BJ), rev-vdW-DF2, RPBE and ωB97M-V are such single points on r²SCAN+rVV10's structures, and not those methods' own minima or saddles. RPBE has no dispersion term, so can put a state that dispersion binds, as it does a large adsorbed molecule, far too high.", "search": "Paths were searched with the potential PET-MAD (PET-MAD-S 1.6, learned from r²SCAN without spin), with D3(BJ) added. From 14 choices of reacting atoms it relaxed 224 poses with the bonds half made, tried to climb from 32 of them to saddles, and drove the bonds from 20 other starts, and found 49 paths, repeats included. The choices were of these sorts: at an OH bonded to one Si, with that group's own hydrogen; at an OH bonded to one Si, whose proton is passed on by an OH bonded to one Si. A second learned potential made 188 further searches for saddles and relaxed 200 poses of the adsorbed gas. 10 of the lowest paths were then tried in DFT. The record gives one that runs downhill from the gas if there is one, and otherwise the lowest, preferring those without side reactions. Each saddle has a negative curvature in DFT, and was followed down on both sides. A lower path, or another reaction altogether, may exist. Any barrier between the gas and the path's start wasn't searched for in DFT.", "clusters": "A value “on a cluster” is the slab's in ωB97M-V, plus the named method's less ωB97M-V's on C3H13ClOSi2, which is cut from each structure around the reacting atoms, with H on its 3 cut bonds. A gas is its own cluster. Those runs are our DFT code's, all-electron and scalar-relativistic, with the functionals in x2c-TZVPPall with added diffuse functions, and with no counterpoise correction. CCSD(T) is on restricted Hartree–Fock orbitals, with a frozen core and frozen natural orbitals, in x2c-TZVPPall, and MP2 adds the step to x2c-QZVPPall with diffuse functions, without extrapolating. Whatever the cluster leaves out, such as most of a molecule's binding by dispersion, stays the hybrid's. As a test of the cut, the change from r²SCAN+rVV10 to ωB97M-V in the barrier differs by 0.04 eV between cluster and slab, or 2% of that value.", "zero_point_terms": "They are harmonic, from the vibrations of 17 atoms at and around the reacting bonds, with all the others held. Each is for r²SCAN+rVV10's own states, and needn't suit a method whose value is between others.", "warnings": "The optimiser's points go through the program's interface for dynamics, which can warn of a trajectory's energy whenever the search jumps to an unrelated structure. A real change of electronic state at a given structure shows against its single point, and is then listed as a doubt."}, "known_errors": ["This sort of step missed our check against measurements. Against 4 measured apparent activation energies, of silanes with silica's OH and of water with Al–CH₃, with zero-point terms added, r²SCAN+rVV10 was off by 0.27 eV on average (31% of their mean size), and too low in 2. On the same structures the error was 0.26 eV (30%) in HSE06-D3(BJ), 0.28 eV (33%) in rev-vdW-DF2, 0.48 eV (56%) in RPBE. Of 5 differences over 0.3 eV between those cases, r²SCAN+rVV10 had the right sign in 3, and was off by 0.45 eV (55%) on average. One reference was measured in supercritical CO₂, and one is our slope through two measured rates. No barrier of a metal precursor, or on a nitride, was checked. As a rough test of energies, one molecule's ligand exchanges in r²SCAN+rVV10 released this share of a whole cycle's measured heat, which includes the film's condensation: 72% for Al₂O₃.", "In 97 random steps of this kind, searched with one potential, a second search with twice the tries found a path more than 0.1 eV lower, or one with no barrier, in 16, where barriers averaged 0.9 eV. Three slower ones hadn't ended, and neither search can find a mechanism that wasn't among its routes.", "On our structures, mostly of non-metals, VASP's single points repeated 133 of r²SCAN+rVV10's barriers to 0.008 eV on average (1% of their mean size), and 159 reaction energies to 0.012 eV (1%). A finer k-mesh moved such values by under 0.01 eV on average (under 1%), and by 0.17 eV at most.", "Energies are electronic ones, extrapolated to no smearing, with no zero-point, thermal or entropy terms and no spin–orbit coupling. They hold for this slab and coverage, and the slab's size wasn't varied for this case."], "reacting_bonds": {"site_and_mechanism": "at an OH bonded to one Si, with that group's own hydrogen", "bonds_to_form": ["H93–C103", "Si102–O92"], "bonds_to_break": ["O92–H93", "Si102–C103"]}, "outcome": "One saddle was found on the path.", "values": [{"quantity": "barrier", "definition": "The energy of the saddle less that of the adsorbed complex. The path itself starts 0.30 eV above the latter, and no barrier between those two was calculated.", "eV": {"r²SCAN+rVV10": 2.0, "CCSD(T) on a cluster": 2.22, "HSE06-D3(BJ)": 2.13, "rev-vdW-DF2": 2.01, "RPBE": 2.05, "ωB97M-V": 2.16}, "agreement": "The slab's 4 methods with dispersion span 0.16 eV, or 8% of r²SCAN+rVV10's value.", "zero_point_term_to_add_eV": {"r²SCAN+rVV10": -0.07}}, {"quantity": "saddle's energy from the gas", "definition": "The energy of the saddle less that of the reactants apart. It's negative where the saddle lies below the gas's level.", "eV": {"r²SCAN+rVV10": 1.17, "CCSD(T) on a cluster": 1.36, "HSE06-D3(BJ)": 1.14, "rev-vdW-DF2": 1.19, "RPBE": 2.17, "ωB97M-V": 1.29}, "agreement": "The slab's 4 methods with dispersion agree on the sign, and span 0.15 eV, or 13% of r²SCAN+rVV10's value. RPBE, without dispersion, has the same sign as r²SCAN+rVV10.", "zero_point_term_to_add_eV": {"r²SCAN+rVV10": -0.05}}, {"quantity": "reverse barrier", "definition": "The energy of the saddle less that of the path's end.", "eV": {"r²SCAN+rVV10": 3.1, "CCSD(T) on a cluster": 3.32, "HSE06-D3(BJ)": 3.12, "rev-vdW-DF2": 3.0, "RPBE": 3.18, "ωB97M-V": 3.22}, "agreement": "The slab's 4 methods with dispersion span 0.22 eV, or 7% of r²SCAN+rVV10's value.", "zero_point_term_to_add_eV": {"r²SCAN+rVV10": -0.07}}, {"quantity": "largest rise", "definition": "Each method's own largest rise from one state to a later one, between the reactants and the products, among the states that it calculated. In r²SCAN+rVV10 it's from the adsorbed complex to the saddle.", "eV": {"r²SCAN+rVV10": 2.0, "CCSD(T) on a cluster": 2.22, "HSE06-D3(BJ)": 2.13, "rev-vdW-DF2": 2.01, "RPBE": 2.17, "ωB97M-V": 2.16}, "agreement": "The slab's 4 methods with dispersion span 0.16 eV, or 8% of r²SCAN+rVV10's value.", "zero_point_term_to_add_eV": {"r²SCAN+rVV10": -0.07}}, {"quantity": "adsorption energy", "definition": "The energy of the adsorbed complex less that of the reactants apart. It's negative where the gas binds, before it reacts. Only places near the reacting sites were searched.", "eV": {"r²SCAN+rVV10": -0.83, "CCSD(T) on a cluster": -0.86, "HSE06-D3(BJ)": -0.99, "rev-vdW-DF2": -0.82, "RPBE": 0.13, "ωB97M-V": -0.87}, "agreement": "The slab's 4 methods with dispersion agree on the sign, and span 0.17 eV, or 20% of r²SCAN+rVV10's value. RPBE, without dispersion, has the opposite sign to r²SCAN+rVV10.", "zero_point_term_to_add_eV": {"r²SCAN+rVV10": 0.02}}, {"quantity": "reaction energy", "definition": "The energy of the products apart less that of the reactants apart. It's negative where the step releases energy. The surface after was relaxed from this path's end, and may not be in its lowest form.", "eV": {"r²SCAN+rVV10": -1.74, "CCSD(T) on a cluster": -1.77, "HSE06-D3(BJ)": -1.77, "rev-vdW-DF2": -1.64, "RPBE": -1.11, "ωB97M-V": -1.73}, "agreement": "The slab's 4 methods with dispersion agree on the sign, and span 0.13 eV, or 7% of r²SCAN+rVV10's value. RPBE, without dispersion, has the same sign as r²SCAN+rVV10.", "zero_point_term_to_add_eV": {"r²SCAN+rVV10": -0.01}}, {"quantity": "reaction energy before anything leaves", "definition": "The energy of the path's end less that of the reactants apart.", "eV": {"r²SCAN+rVV10": -1.93, "CCSD(T) on a cluster": -1.96, "HSE06-D3(BJ)": -1.98, "rev-vdW-DF2": -1.81, "RPBE": -1.0, "ωB97M-V": -1.93}, "agreement": "The slab's 4 methods with dispersion agree on the sign, and span 0.17 eV, or 9% of r²SCAN+rVV10's value. RPBE, without dispersion, has the same sign as r²SCAN+rVV10.", "zero_point_term_to_add_eV": {"r²SCAN+rVV10": 0.02}}, {"quantity": "desorption energy of what leaves", "definition": "The energy of the products apart less that of the path's end. It includes the surface's relaxation afterwards, and no barrier to it was searched for.", "eV": {"r²SCAN+rVV10": 0.19, "CCSD(T) on a cluster": 0.19, "HSE06-D3(BJ)": 0.21, "rev-vdW-DF2": 0.17, "RPBE": -0.11, "ωB97M-V": 0.2}, "agreement": "The slab's 4 methods with dispersion agree on the sign, and span 0.04 eV, or 21% of r²SCAN+rVV10's value. RPBE, without dispersion, has the opposite sign to r²SCAN+rVV10.", "zero_point_term_to_add_eV": {"r²SCAN+rVV10": -0.03}}], "rate_constants": {"about": "log₁₀ of rates in s⁻¹ over one saddle at one site, by harmonic transition-state theory. Each takes its method's energies, and r²SCAN+rVV10's quantum vibrations of the atoms that the zero-point terms cover, with those under 50 cm⁻¹ raised to that. The spread is that of the methods with dispersion. It isn't the whole error, since tunnelling, other paths, anharmonic motion and the other atoms' entropy are left out. None is given where a barrier is too low for the theory, or from a molecule that the method binds by under 3kT. They haven't been checked against measurements, and aren't rates of growth or etching.", "tables": [{"of": "From the gas over the saddle. It's for a free site and an ideal gas at 1 Torr, and holds while adsorbed molecules mostly desorb again. None is given where they would mostly fill the site.", "rates": [{"celsius": 100, "log10_per_second": {"r²SCAN+rVV10": -15.2, "CCSD(T) on a cluster": -17.8, "HSE06-D3(BJ)": null, "rev-vdW-DF2": -15.5, "RPBE": -28.8, "ωB97M-V": -16.9}}, {"celsius": 200, "log10_per_second": {"r²SCAN+rVV10": -12.0, "CCSD(T) on a cluster": -14.0, "HSE06-D3(BJ)": -11.6, "rev-vdW-DF2": -12.1, "RPBE": -22.7, "ωB97M-V": -13.2}, "spread_in_decades": 2.4}, {"celsius": 300, "log10_per_second": {"r²SCAN+rVV10": -9.8, "CCSD(T) on a cluster": -11.5, "HSE06-D3(BJ)": -9.5, "rev-vdW-DF2": -10.0, "RPBE": -18.6, "ωB97M-V": -10.9}, "spread_in_decades": 2.0}, {"celsius": 400, "log10_per_second": {"r²SCAN+rVV10": -8.3, "CCSD(T) on a cluster": -9.7, "HSE06-D3(BJ)": -8.0, "rev-vdW-DF2": -8.4, "RPBE": -15.8, "ωB97M-V": -9.2}, "spread_in_decades": 1.7}]}, {"of": "From the adsorbed complex over the saddle. The molecule can desorb instead, so this doesn't rank gases by how readily they react.", "rates": [{"celsius": 100, "log10_per_second": {"r²SCAN+rVV10": -14.3, "CCSD(T) on a cluster": -17.3, "HSE06-D3(BJ)": -16.0, "rev-vdW-DF2": -14.4, "RPBE": null, "ωB97M-V": -16.5}, "spread_in_decades": 3.0}, {"celsius": 200, "log10_per_second": {"r²SCAN+rVV10": -8.8, "CCSD(T) on a cluster": -11.2, "HSE06-D3(BJ)": -10.2, "rev-vdW-DF2": -8.9, "RPBE": null, "ωB97M-V": -10.6}, "spread_in_decades": 2.4}, {"celsius": 300, "log10_per_second": {"r²SCAN+rVV10": -5.3, "CCSD(T) on a cluster": -7.2, "HSE06-D3(BJ)": -6.4, "rev-vdW-DF2": -5.3, "RPBE": null, "ωB97M-V": -6.7}, "spread_in_decades": 1.9}, {"celsius": 400, "log10_per_second": {"r²SCAN+rVV10": -2.8, "CCSD(T) on a cluster": -4.4, "HSE06-D3(BJ)": -3.7, "rev-vdW-DF2": -2.8, "RPBE": null, "ωB97M-V": -4.0}, "spread_in_decades": 1.6}]}, {"of": "Backwards from the path's end over the saddle. The molecule can desorb instead, so this doesn't rank gases by how readily they react.", "rates": [{"celsius": 100, "log10_per_second": {"r²SCAN+rVV10": -30.1, "CCSD(T) on a cluster": -33.2, "HSE06-D3(BJ)": -30.4, "rev-vdW-DF2": -28.8, "RPBE": null, "ωB97M-V": -31.7}, "spread_in_decades": 4.4}, {"celsius": 200, "log10_per_second": {"r²SCAN+rVV10": -21.6, "CCSD(T) on a cluster": -24.0, "HSE06-D3(BJ)": -21.8, "rev-vdW-DF2": -20.6, "RPBE": null, "ωB97M-V": -22.9}, "spread_in_decades": 3.4}, {"celsius": 300, "log10_per_second": {"r²SCAN+rVV10": -16.0, "CCSD(T) on a cluster": -18.0, "HSE06-D3(BJ)": -16.2, "rev-vdW-DF2": null, "RPBE": null, "ωB97M-V": -17.1}}, {"celsius": 400, "log10_per_second": {"r²SCAN+rVV10": null, "CCSD(T) on a cluster": null, "HSE06-D3(BJ)": -12.3, "rev-vdW-DF2": null, "RPBE": null, "ωB97M-V": null}}]}]}, "notes": ["A separate search over sites and conformers found no product of this equation alone that lies more than 0.05 eV below this path's."], "states": {"about": "All of these are r²SCAN+rVV10's, unless a key names another method. An atom's number is its place in the cell, and a bonded neighbour is any atom within about 1.3 times the sum of the covalent radii, which at a saddle can be a mere contact. Energies count from the surface before the step, with any arriving gas far away. An imaginary wavenumber is from DFT's curvature along a direction that the optimiser's model gave, so its size is a lower limit. Stiff vibrations are the harmonic ones above 1300 cm⁻¹, of the atoms around the reacting bonds alone. A slab's gap and edges are those of the whole thin slab at its k-points, surface states and underside included, so they aren't the material's own. Where a molecule has no bound empty level, its LUMO is a state of its box. The dipole is the whole cell's, and is positive where its positive end is on top.", "in_order": [{"state": "the surface before the step", "is": "a minimum", "lengths_Å": {"O92–H93": 0.96}, "stiff_vibrations_per_cm": [3892], "bonded_neighbours_Å": {"O92": "H93 0.96, Si71 1.62", "H93": "O92 0.96"}, "bader_charges_e": {"O92": -1.44, "H93": 0.61}, "gap_eV": {"r²SCAN+rVV10": 6.22, "HSE06-D3(BJ)": 7.34}, "band_edges_from_the_vacuum_eV": {"r²SCAN+rVV10": {"highest_filled": -8.15, "lowest_empty": -1.93}, "HSE06-D3(BJ)": {"highest_filled": -9.09, "lowest_empty": -1.75}}, "dipole_e_Å": -0.49}, {"state": "the arriving gas", "is": "a molecule of SiC₃H₉Cl", "lengths_Å": {"Si102–C103": 1.86}, "bonded_neighbours_Å": {"Si102": "C111 1.86, C107 1.86, C103 1.86, Cl115 2.08", "C103": "H105 1.09, H106 1.09, H104 1.09, Si102 1.86"}, "bader_charges_e": {"Si102": 2.96, "C103": -0.75}, "homo_lumo_gap_eV": {"r²SCAN+rVV10": 7.09, "HSE06-D3(BJ)": 7.36}}, {"state": "the adsorbed complex", "is": "a minimum off the path, the lowest that was found with the gas whole, which may lie at another site", "energy_eV": -0.83, "lengths_Å": {"Si102–C103": 1.85, "Cl115–H101": 2.21, "Cl115–H93": 2.34}, "bonded_neighbours_Å": {"H93": "O92 0.96", "H101": "O100 0.97", "Si102": "C107 1.85, C103 1.85, C111 1.85, Cl115 2.15", "C103": "H105 1.09, H104 1.09, H106 1.09, Si102 1.85", "Cl115": "Si102 2.15"}, "bader_charges_e": {"H93": 0.62, "H101": 0.63, "Si102": 2.93, "C103": -0.78, "Cl115": -0.79, "sum over the atoms from the gas": 0.06}, "gap_eV": {"r²SCAN+rVV10": 6.03, "HSE06-D3(BJ)": 6.88}, "dipole_e_Å": -0.47}, {"state": "the path's start", "is": "a minimum", "energy_eV": -0.54, "lengths_Å": {"H93–C103": 3.14, "Si102–O92": 4.18, "O92–H93": 0.96, "Si102–C103": 1.86}}, {"state": "the saddle", "is": "a saddle", "energy_eV": 1.17, "lengths_Å": {"H93–C103": 1.52, "Si102–O92": 1.82, "O92–H93": 1.1, "Si102–C103": 2.11}, "angles_deg": {"O92–H93–C103": 147, "Si102–C103–H93": 59, "H93–O92–Si102": 75, "C103–Si102–O92": 79}, "imaginary_wavenumber_per_cm": 915, "bonded_neighbours_Å": {"O92": "H93 1.10, Si71 1.66, Si102 1.82", "H93": "O92 1.10, Si102 1.86", "Si102": "O92 1.82, C111 1.86, C107 1.86, C103 2.11, H93 1.86, Cl115 2.31", "C103": "H105 1.09, H104 1.10, H106 1.10, Si102 2.11"}, "bader_charges_e": {"O92": -1.57, "H93": 0.56, "Si102": 2.96, "C103": -0.66}, "gap_eV": {"r²SCAN+rVV10": 5.26, "HSE06-D3(BJ)": 6.04}, "dipole_e_Å": -0.36}, {"state": "the path's end", "is": "a minimum", "energy_eV": -1.93, "lengths_Å": {"H93–C103": 1.09, "Si102–O92": 1.62, "O92–H93": 3.08, "Si102–C103": 4.35}, "bonded_neighbours_Å": {"O92": "Si71 1.60, Si102 1.62", "H93": "C103 1.09", "Si102": "O92 1.62, C111 1.84, C107 1.84, Cl115 2.10", "C103": "H106 1.09, H104 1.09, H93 1.09, H105 1.09"}, "bader_charges_e": {"O92": -1.69, "H93": 0.0, "Si102": 3.07, "C103": 0.0}, "gap_eV": {"r²SCAN+rVV10": 6.18, "HSE06-D3(BJ)": 7.07}, "dipole_e_Å": -0.27}, {"state": "the surface after the step", "is": "a minimum", "lengths_Å": {"Si102–O92": 1.63}, "bonded_neighbours_Å": {"O92": "Si71 1.61, Si102 1.63", "Si102": "O92 1.63, C111 1.84, C107 1.84, Cl115 2.10"}, "bader_charges_e": {"O92": -1.69, "Si102": 3.07}, "gap_eV": {"r²SCAN+rVV10": 6.17, "HSE06-D3(BJ)": 7.07}, "band_edges_from_the_vacuum_eV": {"r²SCAN+rVV10": {"highest_filled": -7.83, "lowest_empty": -1.66}, "HSE06-D3(BJ)": {"highest_filled": -8.51, "lowest_empty": -1.44}}, "dipole_e_Å": -0.29}, {"state": "the leaving gas", "is": "a molecule of CH₄", "lengths_Å": {"H93–C103": 1.09}, "bonded_neighbours_Å": {"H93": "C103 1.09", "C103": "H105 1.09, H104 1.09, H93 1.09, H106 1.09"}, "bader_charges_e": {"H93": -0.01, "C103": 0.02}, "homo_lumo_gap_eV": {"r²SCAN+rVV10": 9.74, "HSE06-D3(BJ)": 10.18}}]}, "structures": {"about": "Positions in Å of the reacting groups and the atoms that hold them, with the vacuum along +z. The slab is periodic in its plane, so two bonded atoms may be printed a cell apart. The minima and saddles are r²SCAN+rVV10's.", "the path's start": "Si71 10.30 0.66 14.46; O92 11.22 0.88 15.78; H93 11.22 0.20 16.45; Si102 14.39 3.03 17.45; C103 13.58 1.48 18.08; H104 13.77 0.64 17.40; H105 13.98 1.22 19.06; H106 12.50 1.61 18.17; C107 13.96 4.51 18.48; H108 12.88 4.65 18.54; H109 14.33 4.38 19.50; H110 14.41 5.41 18.07; C111 16.21 2.82 17.19; H112 16.65 3.71 16.74; H113 16.72 2.65 18.14; H114 16.43 1.98 16.54; Cl115 13.58 3.39 15.53", "the saddle": "Si71 10.28 0.66 14.42; O92 11.20 0.78 15.80; H93 11.20 0.05 16.63; Si102 12.53 1.31 16.92; C103 11.83 -0.39 17.93; H104 12.06 -1.39 17.53; H105 12.54 -0.25 18.76; H106 10.84 -0.42 18.40; C107 12.02 2.52 18.23; H108 11.04 2.93 17.98; H109 11.94 2.06 19.22; H110 12.71 3.36 18.27; C111 14.25 0.66 16.65; H112 14.97 1.44 16.90; H113 14.47 -0.24 17.22; H114 14.39 0.45 15.59; Cl115 12.94 3.00 15.39", "the path's end": "Si71 10.30 0.67 14.46; O92 11.21 0.81 15.77; H93 10.37 -2.12 16.23; Si102 12.31 1.50 16.74; C103 9.79 -2.02 17.15; H104 10.48 -2.02 17.99; H105 9.22 -1.10 17.13; H106 9.11 -2.87 17.23; C107 11.46 2.34 18.15; H108 10.72 3.05 17.79; H109 10.94 1.60 18.76; H110 12.17 2.87 18.78; C111 13.60 0.27 17.20; H112 14.36 0.71 17.85; H113 13.15 -0.57 17.73; H114 14.10 -0.12 16.31; Cl115 13.28 2.98 15.60"}, "run_times": ["search for the step's paths with the learned potential PET-MAD and D3(BJ) (115 atoms): 2,940 s on 16 vCPUs (AMD EPYC).", "first guesses at the step's saddles with the learned potential PET-MAD and D3(BJ) (115 atoms): 303 s on 16 vCPUs (Intel Xeon).", "searches for saddles and their ends with a learned potential, and not DFT, 3 runs (115 atoms): 37 to 179 s each on one shared H100.", "turning groups about their bonds, with no energies: 3 s on 4 vCPUs (Intel Xeon).", "relaxations with a learned potential, and not DFT, 2 runs (110 to 115 atoms): 40 to 52 s each on one shared H100.", "checks of the proposed structures with the learned potential PET-MAD and D3(BJ), 2 runs (115 atoms): 62 to 234 s each on 8 vCPUs (AMD EPYC).", "r²SCAN+rVV10 relaxation in our DFT code, with the learned potential PET-MAD choosing the steps, 10 runs (101 to 115 atoms): 30 to 98 s each on 16 vCPUs (AMD EPYC).", "r²SCAN+rVV10 single point in our DFT code, with a search for lower electronic states, 13 runs (101 to 115 atoms): 40 to 72 s each on 16 vCPUs (AMD EPYC).", "r²SCAN+rVV10 relaxation of a molecule in our DFT code, with the learned potential PET-MAD choosing the steps, 3 runs (5 to 14 atoms): 16 to 21 s each on 8 vCPUs (AMD EPYC, Intel Xeon).", "r²SCAN+rVV10 single point of a molecule in our DFT code, with a search for lower electronic states, 3 runs (5 to 14 atoms): 15 to 23 s each on 8 vCPUs (AMD EPYC).", "r²SCAN+rVV10 search for saddles and their ends in our DFT code, with the learned potential PET-MAD choosing the steps (115 atoms): 1,698 s on 16 vCPUs (AMD EPYC).", "search for the lowest product with the learned potential PET-MAD and D3(BJ) (115 atoms): 613 s on 16 vCPUs (Intel Xeon).", "rev-vdW-DF2 single point of a molecule in our DFT code, with a search for lower electronic states, 2 runs (5 to 14 atoms): 13 to 24 s each on 8 vCPUs (AMD EPYC).", "RPBE single point of a molecule in our DFT code, with a search for lower electronic states, 2 runs (5 to 14 atoms): 7 to 12 s each on 8 vCPUs (AMD EPYC).", "HSE06-D3(BJ) single point of a molecule in our DFT code, with a search for lower electronic states, 2 runs (5 to 14 atoms): 13 to 30 s each on 8 vCPUs (AMD EPYC).", "ωB97M-V single point of a molecule in our DFT code, with a search for lower electronic states, 2 runs (5 to 14 atoms): 31 to 75 s each on 8 vCPUs (AMD EPYC).", "rev-vdW-DF2 single point in our DFT code, with a search for lower electronic states (101 atoms): 30 s on 16 vCPUs (AMD EPYC).", "RPBE single point in our DFT code, with a search for lower electronic states (101 atoms): 18 s on 16 vCPUs (AMD EPYC).", "HSE06-D3(BJ) single point in our DFT code, with a search for lower electronic states (101 atoms): 15 s on one H200.", "ωB97M-V single point in our DFT code, with a search for lower electronic states (101 atoms): 30 s on one H200.", "rev-vdW-DF2 single points on 4 structures in our DFT code, with a search for lower electronic states (115 atoms): 208 s on 16 vCPUs (AMD EPYC).", "RPBE single points on 4 structures in our DFT code, with a search for lower electronic states (115 atoms): 146 s on 16 vCPUs (AMD EPYC).", "HSE06-D3(BJ) single points on 4 structures in our DFT code, with a search for lower electronic states (115 atoms): 55 s on one H200.", "ωB97M-V single points on 4 structures in our DFT code, with a search for lower electronic states (115 atoms): 134 s on one H200.", "r²SCAN+rVV10 force constants by finite differences in our DFT code, 5 runs (101 to 115 atoms): 181 to 1,592 s each on 16 vCPUs (AMD EPYC).", "r²SCAN+rVV10 force constants by finite differences in our DFT code, 2 runs (5 to 14 atoms): 55 to 308 s each on 8 vCPUs (AMD EPYC).", "single points of a molecule or a capped cluster in HSE06-D3(BJ), ωB97M-V, r²SCAN+rVV10, in a triple-zeta basis, in our DFT code, 7 runs (5 to 20 atoms): 6 to 18 s each on 8 vCPUs (AMD EPYC).", "CCSD(T) of a molecule or a capped cluster in a triple-zeta basis, with MP2 in a quadruple-zeta one, in our DFT code, 3 runs (5 to 14 atoms): 7 to 58 s each on 8 vCPUs (AMD EPYC).", "CCSD(T) of a molecule or a capped cluster in a triple-zeta basis, with MP2 in a quadruple-zeta one, in our DFT code, 4 runs (15 to 20 atoms): 46 to 86 s each on 16 vCPUs (AMD EPYC)."]}